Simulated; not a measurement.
{"formula": "BeO", "crystal": "BeO", "space_group": "P6_3mc", "property": "how much a point defect lowers the lattice thermal conductivity", "of": {"defect": "Mg on Be's site", "site": "2b (0.3333, 0.6667, 0.0001)", "charge": 0, "unpaired_electrons": 0, "guest's_distance_from_that_site_in_r²SCAN_Å": 0.04, "masses_amu": {"Mg": 24.3, "Be": 9.0}, "1e20_per_cm3_as_percent_of_the_atoms": 0.069}, "series": ["Defects on Be's site in BeO, at a charge of 0, as scatterers of heat", "Mg on Be's site in BeO, at each charge, as a scatterer of heat", "Mg on Be's site in different crystals, at a charge of 0, as a scatterer of heat"], "method": {"programs": "VASP 6.6.1 for the forces, phono3py 4.13 for three-phonon scattering and the Boltzmann equation, FourPhonon 1.3 for four-phonon scattering, and our own scripts for the sum over the three lowest branches, isotope scattering (by Tamura's formula), relaxations, force constants and T-matrix", "steps": ["The defect's spin and starting structure were taken from a separate search of ours in VASP, among several structures.", "It was relaxed in r²SCAN in supercells of 72 and 192 sites, and from r²SCAN's structure in HSE06 and in PBEsol in 72, each at that method's own lattice constants. Since one k-point can distort a defect in the small supercell, r²SCAN relaxed it there with 3 symmetric ones, and the force that one alone then leaves was taken out of the other two methods' relaxations. Its distances and stretching constants are given for the large supercell in r²SCAN, and for the small one in the other two.", "In each of those, force constants were calculated for the guest and its first neighbours, and for any far-moved or spin-bearing atoms and their neighbours, by moves of ±0.02 Å, with symmetry used for equivalent atoms. In r²SCAN's small supercell that was done for the nearest 18 atoms, out to about the second neighbours, and every method takes the outer ones' part from there. HSE06 and PBEsol take the change from the small supercell to the large one from r²SCAN. Further out, to about 7 Å, the change in the force constants comes from the defect's strain and the pure crystal's third-order constants.", "Each phonon's rate of scattering is the T-matrix's, which holds to all orders for one defect in an endless crystal (after Mingo and others, 2010). It's averaged over the defect's orientations, multiplied by the concentration, and added to the phonon's other rates. A rate that is given for a frequency is a weighted mean over the phonons within about 12% of it, each scaled to it as the fourth power (or within about 20% and as the square, for the pure crystal's). So near a sharp resonance it can be far from the rate at that very frequency. Mass and bonds interfere, so their separate parts don't add up to the whole. A resonance here is a frequency at which one scattering channel's phase shift rises through an odd multiple of π/2, where that channel scatters as strongly as it can. It may be sharp or very broad, and is counted only if the shift goes on by at least 0.1π before it falls back. The shifts are found with the crystal's spectrum smoothed over about 0.2% of its highest frequency, so a resonance that needs a sharper feature of that spectrum, such as a flat band's edge, isn't counted. In 200 tests on coarser grids of frequencies and wavevectors, 96% gave the same result within 3%. In the others the lowest resonance moved by up to 60%, or was found on only one grid.", "The pure crystal was relaxed in each method, at 0 K and with no thermal expansion. HSE06's was relaxed in r²SCAN with the hybrid's change in the forces and stress added, as found in a supercell of 72 atoms.", "Its harmonic force constants come from moving each atom by ±0.02 Å, in r²SCAN in a supercell of 192 atoms. HSE06's and PBEsol's are those, plus the method's own difference from r²SCAN in 72 atoms. Each supercell has one k-point, away from Γ, and a cutoff of 420 eV. The dipoles' long-range part has VASP's Born charges in PBEsol, and the electronic permittivity in r²SCAN from our DFT code. It's multiplied by 0.97 in HSE06 and 0.87 in PBEsol, as fitted to their distant force constants.", "Its third- and fourth-order constants were fitted to the forces in small, randomly shaken supercells, in r²SCAN and in PBEsol. HSE06 has no fit of its own. It takes r²SCAN's, with the third order multiplied by 1.06, the ratio of the two methods' cubic forces in one shaken supercell.", "The conductivity is the lattice's alone, with three-phonon, four-phonon and natural isotope scattering, and is a mean over directions unless one is named. Relaxation times were summed over a mesh of 10,625 wavevectors, except in the three lowest branches, which our own script summed over 6,000 distinct ones that crowd towards Γ. There the three- and four-phonon rates are interpolated, with the three-phonon ones near Γ calculated on meshes two and four times as fine. For longer waves than were calculated, both are taken to fall as the square of the frequency. What the full solution of the Boltzmann equation adds to the relaxation times' result was taken from a mesh of 2,025 wavevectors, and the tunnelling between branches was added."], "known_error": "This method missed our pass mark against measurements at 300 K. For 11 impurities that give few free carriers, r²SCAN's added thermal resistivity is typically off by a factor of 1.6, either way, where the mark was 1.5. The worst three are off by 2.5 to 3, and the conductivity itself typically by 22%. Of 21 pairs of their samples that differ clearly, 15 are in the right order. A twelfth impurity gave no result. No oxide is in that check. The change in the force constants is cut off beyond the nearest atoms, in every method alike. Against r²SCAN's own forces for a frozen sound wave, on ten dopants, that put the bonds' part of the scattering off by about 10% in the middle of the acoustic band, and by a typical factor of 1.5 (2.7 at worst) at the lowest frequencies tested, either way. Against published calculations of 12 defects, r²SCAN's added resistivity is within 40% for nine. For three shallow dopants it's about two to four times smaller than theirs, which we haven't explained."}, "results": {"r²SCAN": {"mean_conductivity_at_300_K_W_per_m_K": {"pure": 348, "1e17 per cm³": 348, "1e18 per cm³": 344, "1e19 per cm³": 316, "1e20 per cm³": 194, "1e21 per cm³": 65.9}, "defects_per_cm3_that_lower_it_by": {"a tenth": 1.1e+19, "half": 1.3e+20}, "with_1e20_defects_per_cm3": {"fall_at_300_K_percent": 44, "added_thermal_resistivity_at_300_K_m_K_per_kW": 2.3, "conductivity_at_300_K_with_part_of_the_scattering_W_per_m_K": {"the change of mass alone": 237, "the change of the bonds alone": 221}, "other_conductivities_W_per_m_K": {"across c, at 300 K": {"pure": 346, "with_defects": 191}, "along c, at 300 K": {"pure": 353, "with_defects": 199}, "at 200 K": {"pure": 692, "with_defects": 272}, "at 400 K": {"pure": 228, "with_defects": 152}, "at 600 K": {"pure": 131, "with_defects": 103}, "with boundaries that limit free paths to 20 nm, at 300 K": {"pure": 55.0, "with_defects": 45.5}, "with boundaries that limit free paths to 100 nm, at 300 K": {"pure": 155, "with_defects": 100}, "with boundaries that limit free paths to 1000 nm, at 300 K": {"pure": 291, "with_defects": 160}}, "below_which_half_of_the_heat_is_carried_by_relaxation_times_at_300_K": {"frequency_THz": {"pure": 11}, "free_path_nm": {"pure": 87}}, "mean_scattering_rates_of_phonons_at_300_K_per_ns": {"3 THz": {"by_the_defects": 1.0, "by_their_mass_alone": 0.16, "by_their_bonds_alone": 0.62, "in_the_pure_crystal": 11}, "4 THz": {"by_the_defects": 4.9, "by_their_mass_alone": 0.56, "by_their_bonds_alone": 2.4, "in_the_pure_crystal": 22}, "6 THz": {"by_the_defects": 110, "by_their_mass_alone": 4.3, "by_their_bonds_alone": 22, "in_the_pure_crystal": 56}, "8 THz": {"by_the_defects": 190, "by_their_mass_alone": 27, "by_their_bonds_alone": 120, "in_the_pure_crystal": 85}, "12 THz": {"by_the_defects": 73, "by_their_mass_alone": 46, "by_their_bonds_alone": 65, "in_the_pure_crystal": 73}, "16 THz": {"by_the_defects": 58, "by_their_mass_alone": 71, "by_their_bonds_alone": 38, "in_the_pure_crystal": 89}}}, "lowest_resonance": {"frequency_THz": 6.7}, "the_guest's_neighbours": [{"to": "3 O", "distance_Å": 1.85, "stretching_constant_eV_per_Å2": 13.1}, {"to": "1 O", "distance_Å": 1.88, "stretching_constant_eV_per_Å2": 11.5}], "Be's_neighbours_in_the_pure_crystal": [{"to": "3 O", "distance_Å": 1.64, "stretching_constant_eV_per_Å2": 5.0}, {"to": "1 O", "distance_Å": 1.65, "stretching_constant_eV_per_Å2": 4.6}], "principal_stiffnesses_against_moving_that_atom_alone_eV_per_Å2": {"Mg": [19.7, 23.6, 23.6], "Be in the pure crystal": [15.8, 16.9, 16.9]}}, "HSE06": {"mean_conductivity_at_300_K_W_per_m_K": {"pure": 377, "1e17 per cm³": 377, "1e18 per cm³": 373, "1e19 per cm³": 340, "1e20 per cm³": 206, "1e21 per cm³": 70.2}, "defects_per_cm3_that_lower_it_by": {"a tenth": 1e+19, "half": 1.3e+20}, "with_1e20_defects_per_cm3": {"fall_at_300_K_percent": 46, "added_thermal_resistivity_at_300_K_m_K_per_kW": 2.2, "conductivity_at_300_K_with_part_of_the_scattering_W_per_m_K": {"the change of mass alone": 256, "the change of the bonds alone": 236}, "other_conductivities_W_per_m_K": {"across c, at 300 K": {"pure": 374, "with_defects": 202}, "along c, at 300 K": {"pure": 385, "with_defects": 213}, "at 200 K": {"pure": 749, "with_defects": 288}, "at 400 K": {"pure": 249, "with_defects": 163}, "at 600 K": {"pure": 146, "with_defects": 113}, "with boundaries that limit free paths to 20 nm, at 300 K": {"pure": 56.8, "with_defects": 46.9}, "with boundaries that limit free paths to 100 nm, at 300 K": {"pure": 162, "with_defects": 105}, "with boundaries that limit free paths to 1000 nm, at 300 K": {"pure": 312, "with_defects": 167}}, "below_which_half_of_the_heat_is_carried_by_relaxation_times_at_300_K": {"frequency_THz": {"pure": 11}, "free_path_nm": {"pure": 92}}, "mean_scattering_rates_of_phonons_at_300_K_per_ns": {"3 THz": {"by_the_defects": 1.0, "by_their_mass_alone": 0.15, "by_their_bonds_alone": 0.63, "in_the_pure_crystal": 12}, "4 THz": {"by_the_defects": 4.8, "by_their_mass_alone": 0.54, "by_their_bonds_alone": 2.4, "in_the_pure_crystal": 22}, "6 THz": {"by_the_defects": 110, "by_their_mass_alone": 4.0, "by_their_bonds_alone": 22, "in_the_pure_crystal": 51}, "8 THz": {"by_the_defects": 190, "by_their_mass_alone": 25, "by_their_bonds_alone": 120, "in_the_pure_crystal": 75}, "12 THz": {"by_the_defects": 74, "by_their_mass_alone": 45, "by_their_bonds_alone": 67, "in_the_pure_crystal": 73}, "16 THz": {"by_the_defects": 58, "by_their_mass_alone": 65, "by_their_bonds_alone": 37, "in_the_pure_crystal": 85}}}, "lowest_resonance": {"frequency_THz": 6.8}, "the_guest's_neighbours": [{"to": "3 O", "distance_Å": 1.84, "stretching_constant_eV_per_Å2": 14.0}, {"to": "1 O", "distance_Å": 1.87, "stretching_constant_eV_per_Å2": 11.8}], "Be's_neighbours_in_the_pure_crystal": [{"to": "3 O", "distance_Å": 1.64, "stretching_constant_eV_per_Å2": 5.5}, {"to": "1 O", "distance_Å": 1.65, "stretching_constant_eV_per_Å2": 5.1}], "principal_stiffnesses_against_moving_that_atom_alone_eV_per_Å2": {"Mg": [20.0, 23.6, 23.6], "Be in the pure crystal": [16.7, 17.8, 17.8]}}, "PBEsol": {"mean_conductivity_at_300_K_W_per_m_K": {"pure": 366, "1e17 per cm³": 366, "1e18 per cm³": 362, "1e19 per cm³": 330, "1e20 per cm³": 204, "1e21 per cm³": 72.1}, "defects_per_cm3_that_lower_it_by": {"a tenth": 1e+19, "half": 1.3e+20}, "with_1e20_defects_per_cm3": {"fall_at_300_K_percent": 44, "added_thermal_resistivity_at_300_K_m_K_per_kW": 2.2, "conductivity_at_300_K_with_part_of_the_scattering_W_per_m_K": {"the change of mass alone": 255, "the change of the bonds alone": 233}, "other_conductivities_W_per_m_K": {"across c, at 300 K": {"pure": 362, "with_defects": 200}, "along c, at 300 K": {"pure": 376, "with_defects": 212}, "at 200 K": {"pure": 738, "with_defects": 291}, "at 400 K": {"pure": 241, "with_defects": 160}, "at 600 K": {"pure": 140, "with_defects": 109}, "with boundaries that limit free paths to 20 nm, at 300 K": {"pure": 55.7, "with_defects": 46.3}, "with boundaries that limit free paths to 100 nm, at 300 K": {"pure": 158, "with_defects": 103}, "with boundaries that limit free paths to 1000 nm, at 300 K": {"pure": 301, "with_defects": 164}}, "below_which_half_of_the_heat_is_carried_by_relaxation_times_at_300_K": {"frequency_THz": {"pure": 10}, "free_path_nm": {"pure": 91}}, "mean_scattering_rates_of_phonons_at_300_K_per_ns": {"3 THz": {"by_the_defects": 1.1, "by_their_mass_alone": 0.17, "by_their_bonds_alone": 0.66, "in_the_pure_crystal": 12}, "4 THz": {"by_the_defects": 5.6, "by_their_mass_alone": 0.61, "by_their_bonds_alone": 2.6, "in_the_pure_crystal": 22}, "6 THz": {"by_the_defects": 150, "by_their_mass_alone": 4.8, "by_their_bonds_alone": 26, "in_the_pure_crystal": 49}, "8 THz": {"by_the_defects": 160, "by_their_mass_alone": 31, "by_their_bonds_alone": 130, "in_the_pure_crystal": 70}, "12 THz": {"by_the_defects": 71, "by_their_mass_alone": 41, "by_their_bonds_alone": 60, "in_the_pure_crystal": 74}, "16 THz": {"by_the_defects": 52, "by_their_mass_alone": 65, "by_their_bonds_alone": 31, "in_the_pure_crystal": 94}}}, "lowest_resonance": {"frequency_THz": 6.5}, "the_guest's_neighbours": [{"to": "3 O", "distance_Å": 1.85, "stretching_constant_eV_per_Å2": 13.3}, {"to": "1 O", "distance_Å": 1.88, "stretching_constant_eV_per_Å2": 11.2}], "Be's_neighbours_in_the_pure_crystal": [{"to": "3 O", "distance_Å": 1.65, "stretching_constant_eV_per_Å2": 5.6}, {"to": "1 O", "distance_Å": 1.65, "stretching_constant_eV_per_Å2": 5.1}], "principal_stiffnesses_against_moving_that_atom_alone_eV_per_Å2": {"Mg": [19.0, 22.3, 22.3], "Be in the pure crystal": [16.0, 17.0, 17.0]}}}, "agreement": "At 300 K, 1e20 of these defects per cm³ lower the mean conductivity by 44% in r²SCAN, 46% in HSE06 and 44% in PBEsol. So the methods agree closely on the added resistivity, whose largest value is 1.05 times the smallest. Beside that of the Be that it replaces, the guest's mean stiffness is 35% higher in r²SCAN, 29% higher in HSE06 and 27% higher in PBEsol. In every method the changes of mass and of the bonds scatter about equally. The lowest resonance is at 6.7 THz in r²SCAN, 6.8 THz in HSE06 and 6.5 THz in PBEsol.", "structure": {"host": {"cell_in_Å": {"r²SCAN": {"a": 2.693, "c": 4.374}, "HSE06": {"a": 2.684, "c": 4.36}, "PBEsol": {"a": 2.694, "c": 4.376}}, "sites_in_r²SCAN": [["Be", "2b", 0.3333, 0.6667, 0.0001], ["O", "2b", 0.3333, 0.6667, 0.3779]], "starting_structure": "a measured one from the Crystallography Open Database"}, "the_guest's_place_in_r²SCAN_as_fractions_of_the_cell": [0.333, 0.667, 0.99], "nearby_atoms_in_r²SCAN_in_Å_from_the_guest_with_x_along_a_and_y_in_the_plane_of_a_and_b": [["Mg", 0.0, 0.0, 0.0], ["O", 1.53, -0.88, -0.56], ["O", 0.0, 1.77, -0.56], ["O", -1.53, -0.88, -0.56], ["O", 0.0, 0.0, 1.88], ["O", 0.0, 0.0, -2.62], ["Be", 1.4, -0.81, -2.17], ["Be", 0.0, 1.61, -2.17], ["Be", -1.4, -0.81, -2.17], ["Be", -1.36, 2.39, 0.03], ["Be", 1.39, -2.37, 0.03], ["Be", 2.75, -0.02, 0.03], ["Be", 1.36, 2.39, 0.03], ["Be", -2.75, -0.02, 0.03], ["Be", -1.39, -2.37, 0.03], ["Be", 1.36, -0.78, 2.28], ["Be", 0.0, 1.57, 2.28], ["Be", -1.36, -0.78, 2.28]]}, "notes": {"on all the methods": ["These values are for this defect alone, spread at random, with no clusters or precipitates. The higher concentrations may be far more than the crystal can dissolve.", "Spin–orbit coupling is left out.", "In r²SCAN, the added resistivity at 1e20 per cm³ changes by 0.96% without the finest mesh of wavevectors, by relaxation times, and by 0.73% if the second neighbours' own force constants come from the strain alone.", "The pure crystal's own force constants and scattering rates were calculated once beforehand, in 112 core-hours, which the runs below leave out."]}, "run_times": ["r²SCAN relaxation in VASP (72 atoms): 241 s on 32 vCPUs (AMD EPYC).", "r²SCAN relaxation in VASP, 2 runs (72 to 192 atoms): 43 to 918 s each on 16 vCPUs (AMD EPYC, Intel Xeon).", "r²SCAN force constants in VASP, 3 runs (72 to 192 atoms): 831 to 1,678 s each on 16 vCPUs (AMD EPYC, Intel Xeon).", "the change in the force constants, and the supercell's stability, 4 runs: 1 to 3 s each on 4 vCPUs (AMD EPYC, Intel Xeon).", "the T-matrix, and the Boltzmann equation in phono3py, 3 runs: 328 to 341 s each on 16 vCPUs (AMD EPYC).", "the scattering's phase shifts, for any resonances, 3 runs: 71 to 97 s each on 16 vCPUs (AMD EPYC).", "HSE06 relaxation in VASP (72 atoms): 150 s on 16 vCPUs (AMD EPYC).", "HSE06 force constants in VASP (72 atoms): 1,101 s on 16 vCPUs (AMD EPYC).", "PBEsol relaxation in VASP (72 atoms): 76 s on 16 vCPUs (Intel Xeon).", "PBEsol force constants in VASP (72 atoms): 303 s on 16 vCPUs (Intel Xeon)."]}